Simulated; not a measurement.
{"formula": "Mg5GaAl2", "space_group": "Cmcm", "property": "optical response and colour of a metal", "method": {"name": "r²SCAN", "program": "dft", "known_error": "In our tests on 21 metals, its reflectance near 633 nm missed the measured one by 4 percentage points in the median, but by 19 to 28 in copper, TiN and AuAl₂, and in an earlier test by 38 in VN."}, "notes": ["The spectrum is that of independent particles, without local fields or spin–orbit coupling. The free electrons' damping isn't calculated, but taken as 0.1 eV. The transitions between bands are smeared by 0.1 eV, and their lifetimes, which would smooth peaks and dips, are left out.", "A reflectance is a flat surface's at normal incidence, and the colour is that of its mirror reflection in daylight. They and ε are means over polarisations. The film is free-standing and has that mean ε, and the sunlight is AM1.5G. The sphere is far smaller than the wavelength, and a value for a range is a mean over photon energy.", "The lowest plasmon is taken as the first energy at which ε₁ rises through zero with an ε₂ under 2, or under 5 if that zero is sharp. The strongest peak of energy loss can lie far higher. Over 8 eV ε₁ often grazes zero, so the plasmon can be many eV wide, and another zero could have counted. Its energy hasn't been tested against measurement."], "caution": "The crystal's structure or ground state is in some doubt; see the notes after the results.", "structure": {"cell": {"a": 3.174, "b": 11.098, "c": 18.099}, "sites": [["Mg", "4c", 0, 0.0777, 0.25], ["Mg", "8f", 0, 0.1369, 0.0145], ["Mg", "8f", 0, 0.4657, 0.1163], ["Ga", "4c", 0, 0.3401, 0.25], ["Al", "8f", 0, 0.265, 0.6399]], "relaxed_in": "r²SCAN", "starting_structure": "a calculated one from the Alexandria database"}, "values": {"unscreened_plasma_energy_of_free_electrons_eV": 6.48, "least_unscreened_plasma_energy_over_polarisations_eV": 5.94, "polarisation_of_plasmon_and_onset": "along a", "lowest_plasmon_eV": 12.55, "interband_onset_eV": null, "reflectance_percent": {"450 nm": 88, "550 nm": 88, "633 nm": 87, "650 nm": 87}, "permittivity_at_633_nm": {"ε1": -36, "ε2": 17}, "interband_ε2": {"0.5 eV": 218, "0.75 eV": 134, "1 eV": 78, "1.25 eV": 43, "1.5 eV": 28, "2 eV": 16, "3 eV": 4.9, "5 eV": 1.0}, "plasmonic_quality_−ε1/ε2_at_633_nm": 2.1, "colour_CIELAB": {"L*": 95, "a*": 0, "b*": 0, "C*": 0}, "sunlight_absorbed_by_an_opaque_piece_percent": 12, "daylight_through_a_10_nm_film_percent": 16, "width_of_hyperbolic_range_eV": 0.0, "absorption_of_a_small_sphere_in_water_um2_per_um3": {"400 to 700 nm": 4.8, "700 to 1350 nm": 1.1}, "mean_interband_ε2_from_800_to_2500_nm": 88}, "ground_state": {"method": "r²SCAN", "program": "dft", "energy_above_hull_meV_per_atom": 91, "magnetic_order": "none"}, "notes_on_the_results": {"notes": ["The free electrons' plasma energy is 6.48 eV (6.8 along a, 5.9 along b and 6.6 along c). The plasmon is given for light polarised along a, where the crystal conducts best. With the transitions between bands, the lowest plasmon lies at 12.55 eV, where that polarisation's ε₁ rises through zero and ε₂, with the free electrons' part, is 0.06.", "For light polarised along a, the ε₂ of the transitions between bands is already over 1 at 0.3 eV, the lowest energy that is looked at, so no onset is given. But it falls under 1 higher up. Counting only energies below 5 eV, it stays there longest from 4.69 eV, and that stretch lasts up to 19 eV, as far as is looked. A clear window, in which it stays under 1 just above the plasmon, is looked for only where the plasmon lies under 5 eV.", "At 633 nm, depending on the polarisation, it reflects 90% along a, 85% along b and 87% along c, a contrast of 4 points by the unrounded values.", "The absorption of a small sphere of it in water has no strong, clear peak between 0.5 and 5 eV, but rises to 89 μm² per μm³ by 5 eV. The sphere's plasmon needs ε₁ near −3.5 and a small ε₂.", "The remaining notes are on the crystal's structure and ground state.", "The crystal's relaxation moved far from the starting structure."]}, "run_times": {"this_property": ["r²SCAN single point with independent-particle optics (16 atoms, 216 k-points, 108-point k-mesh for the optics, 165 bands, k·p interpolation between the k-points): 56 s on 16 vCPUs (AMD EPYC)."]}}